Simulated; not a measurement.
{"series": "Co(EtCp)* → Co(cyclo[C(CHCH3)CHCHCHCH])* + H* (EtCp is ethylcyclopentadienyl, C7H9), on the clean faces of conductors", "what_changes": "the face", "about": "These values are gathered from the members' own records, and the series may have further members that aren't given here. A pair of members is compared in the methods that have both. The methods disagree on it if two put it in opposite orders, each by more than any stated margin, and it's otherwise too close to tell if one is within that margin. Signs are counted likewise. A percentage is null where the mean size is within the margin. Agreement between methods doesn't show that they're right.", "quantities": [{"quantity": "the reaction's energy, in eV", "methods_and_checks": ["Plane-wave PAW DFT. rev-vdW-DF2 made the structures and vibrations, from starts that learned potentials proposed, and r²SCAN+rVV10, optB88-vdW and RPBE are single points on those structures. optB88-vdW is close kin to rev-vdW-DF2, so their agreement shows little, and RPBE has no dispersion, so it binds large fragments too weakly. A star marks what is adsorbed. Each fragment is alone in its cell on a clean face, where a film that grows is crowded and rough. Energies are electronic, with no zero-point energy unless they say so. Against 9 binding energies of H, O and small molecules on Ru, Rh and Ir, derived from measurements, the mean absolute error was 0.33 eV (29% of the mean size) in rev-vdW-DF2, 0.49 (43%) in r²SCAN+rVV10, 0.33 (29%) in optB88-vdW and 0.29 (25%) in RPBE. In rev-vdW-DF2, all of them were too strong. RPBE's error is mostly that of NH₃ and two alkanes, which it binds too weakly or not at all. In rev-vdW-DF2, 7 differences between them of over 0.2 eV (0.61 on average) were 25% off, and 100% had the right sign. So rev-vdW-DF2 missed our pass mark (0.2 eV and 25%, with differences under 50% off and 85% right in sign). Trends between faces are barely tested. No measured case had a halogen, a precursor or a large ligand, or was on Mo or a compound. In all 26 whole reactions that were checked against tabulated enthalpies (of metal halides, carbonyls and RuO₄), all four methods put the way from the gaseous precursor to the film too far uphill, by a mean 1.6 to 1.9 eV a molecule (47% to 57% of the mean size). Their spread doesn't show this error, and how it's shared among the steps is unknown."], "members": [{"member": "Co(0001)", "note": "Co(cyclo[C(CHCH3)CHCHCHCH])* has a ring that lies on the slab, and holds its Co by only one carbon, so it's well on the way to splitting.", "rev-vdW-DF2": 0.13, "r²SCAN+rVV10": 0.09, "optB88-vdW": 0.35, "RPBE": 0.94}, {"member": "CoAl(110)", "note": "Co(EtCp)* has a moment, but r²SCAN+rVV10 would make the whole slab a magnet. So that method ran without spin, and its energy includes rev-vdW-DF2's change with spin, of -0.03 eV. Co(cyclo[C(CHCH3)CHCHCHCH])* has a moment, but r²SCAN+rVV10 would make the whole slab a magnet. So that method ran without spin, and its energy includes rev-vdW-DF2's change with spin, of -0.19 eV. Co(cyclo[C(CHCH3)CHCHCHCH])* had the program's warning on its electronic state: unconfirmed state.", "rev-vdW-DF2": -0.25, "optB88-vdW": 0.0, "RPBE": 0.31}, {"member": "CoSi₂(110)", "note": "Co(cyclo[C(CHCH3)CHCHCHCH])* moves distant atoms of the slab by up to 0.47 Å, so its energy may include a change of the face itself.", "rev-vdW-DF2": -0.08, "r²SCAN+rVV10": -0.12, "optB88-vdW": 0.07, "RPBE": 0.55}, {"member": "CoSi₂(111)", "rev-vdW-DF2": 0.11, "r²SCAN+rVV10": 0.01, "optB88-vdW": 0.17, "RPBE": 0.3}]}, {"quantity": "the barrier, as the rise from the reactants to the highest of them, the top and the products, in eV", "methods_and_checks": ["Plane-wave PAW DFT. rev-vdW-DF2 made the structures and vibrations, from starts that learned potentials proposed, and r²SCAN+rVV10, optB88-vdW and RPBE are single points on those structures. optB88-vdW is close kin to rev-vdW-DF2, so their agreement shows little, and RPBE has no dispersion, so it binds large fragments too weakly. A star marks what is adsorbed. Each fragment is alone in its cell on a clean face, where a film that grows is crowded and rough. Energies are electronic, with no zero-point energy unless they say so. Against 15 barriers of small molecules on Ru, Rh, Ir and NiAl, derived from measurements (three are those of functionals that match molecular beams, one of them RPBE), the mean absolute error was 0.41 eV (46% of the mean size) in rev-vdW-DF2, 0.50 (55%) in r²SCAN+rVV10, 0.35 (39%) in optB88-vdW and 0.16 (18%) in RPBE. On average rev-vdW-DF2 put the 7 from the gas 0.56 eV (77%) too low, the 5 splittings on the surface 0.29 eV (31%) too low and the 3 recombinations 0.28 eV (22%) too high. In rev-vdW-DF2, 29 differences between them of over 0.2 eV (0.87 on average) were 58% off, and 86% had the right sign. So rev-vdW-DF2 missed our pass mark (0.2 eV and 25%, with differences under 50% off and 85% right in sign). RPBE met it. Trends between faces are barely tested. No measured case had a halogen, a precursor or a large ligand, or was on Mo or a silicide. In all 26 whole reactions that were checked against tabulated enthalpies (of metal halides, carbonyls and RuO₄), all four methods put the way from the gaseous precursor to the film too far uphill, by a mean 1.6 to 1.9 eV a molecule (47% to 57% of the mean size). Their spread doesn't show this error, and how it's shared among the steps is unknown."], "members": [{"member": "Co(0001)", "note": "Co(cyclo[C(CHCH3)CHCHCHCH])* has a ring that lies on the slab, and holds its Co by only one carbon, so it's well on the way to splitting. ", "rev-vdW-DF2": 0.89, "r²SCAN+rVV10": 0.96, "optB88-vdW": 1.08, "RPBE": 1.56}, {"member": "CoAl(110)", "note": "Co(EtCp)* has a moment, but r²SCAN+rVV10 would make the whole slab a magnet. So that method ran without spin, and its energy includes rev-vdW-DF2's change with spin, of -0.03 eV. Co(cyclo[C(CHCH3)CHCHCHCH])* has a moment, but r²SCAN+rVV10 would make the whole slab a magnet. So that method ran without spin, and its energy includes rev-vdW-DF2's change with spin, of -0.19 eV. Co(cyclo[C(CHCH3)CHCHCHCH])* had the program's warning on its electronic state: unconfirmed state. The top has a moment, but r²SCAN+rVV10 would make the whole slab a magnet. So that method ran without spin, and its energy includes rev-vdW-DF2's change with spin, of -0.04 eV. The top had the program's warning on its electronic state: unconfirmed state.", "rev-vdW-DF2": 0.68, "r²SCAN+rVV10": 0.74, "optB88-vdW": 0.72, "RPBE": 0.89}, {"member": "CoSi₂(110)", "note": "Co(cyclo[C(CHCH3)CHCHCHCH])* moves distant atoms of the slab by up to 0.47 Å, so its energy may include a change of the face itself.", "rev-vdW-DF2": 0.65, "r²SCAN+rVV10": 0.74, "optB88-vdW": 0.9, "RPBE": 1.19}, {"member": "CoSi₂(111)", "rev-vdW-DF2": 1.04, "r²SCAN+rVV10": 1.1, "optB88-vdW": 1.1, "RPBE": 1.16}], "agreement": {"margin": 0.05, "all methods but RPBE": {"on_each_member's_sign": {"agree": 4, "disagree": 0}, "on_each_pair's_order": {"agree": 4, "disagree": 0, "too_close_to_tell": 2}}, "all methods": {"on_each_member's_sign": {"agree": 4, "disagree": 0}, "on_each_pair's_order": {"agree": 3, "disagree": 1, "too_close_to_tell": 2}}, "r²SCAN+rVV10 against rev-vdW-DF2": {"on_each_member's_sign": {"agree": 4, "disagree": 0}, "on_each_pair's_order": {"agree": 5, "disagree": 0, "too_close_to_tell": 1}, "mean_difference": 0.07, "mean_absolute_difference_as_percent_of_the_mean_size": 8.6, "mean_absolute_difference_in_changes_between_members_as_percent_of_their_mean_size": 7.2}, "optB88-vdW against rev-vdW-DF2": {"on_each_member's_sign": {"agree": 4, "disagree": 0}, "on_each_pair's_order": {"agree": 4, "disagree": 0, "too_close_to_tell": 2}, "mean_difference": 0.135, "mean_absolute_difference_as_percent_of_the_mean_size": 16.6, "mean_absolute_difference_in_changes_between_members_as_percent_of_their_mean_size": 55.1}, "RPBE against rev-vdW-DF2": {"on_each_member's_sign": {"agree": 4, "disagree": 0}, "on_each_pair's_order": {"agree": 3, "disagree": 1, "too_close_to_tell": 2}, "mean_difference": 0.385, "mean_absolute_difference_as_percent_of_the_mean_size": 47.2, "mean_absolute_difference_in_changes_between_members_as_percent_of_their_mean_size": 143.5}}}]}